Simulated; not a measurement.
{"subject": "a clean grain boundary", "material": "MgO (rock salt)", "boundary": "Σ17 (334)[1-10] symmetric tilt boundary", "method": "Plane-wave PAW DFT in our DFT code, at 0 K, without vibrations or spin–orbit coupling. The cell is a periodic bicrystal of 170 atoms, with two equivalent boundaries about 16 Å apart. r²SCAN relaxed its atoms (to 0.01 eV/Å, from a shaken start in place of the program's test for saddles) and its third vector, with the other two held at r²SCAN's bulk lattice. The boundary's energy is the bicrystal's excess over the perfect crystal, on the same k-points in the plane. The work of separation is the energy to part one boundary into two faces in 2 times its repeat, so it has no plastic work and no larger reconstruction. The faces are as the cut leaves them, and may keep part of the boundary. They may also be rough, or rebuild within that repeat as they relax. r²SCAN relaxed the faces on a coarser mesh, and their energy is on one as fine as the bicrystal's. Wherever its k-points in the plane aren't the bicrystal's, the work counts from a further single point of the bicrystal on them. The values in HSE06 and PBEsol are single points on r²SCAN's structures, scaled evenly to each method's own bulk volume. The bicrystal's mesh has 8 k-points (6 in HSE06), a Gaussian smearing of 0.01 eV is extrapolated to none, and the smooth cutoff's middle is 540 eV in r²SCAN, 510 eV in HSE06 and 510 eV in PBEsol. The search for lower electronic states was on for these energies.", "search": "Potentials only proposed the structures. 456 trials, many with annealing, varied the grains' slide and the boundary's number of atoms, in one coincidence cell alone, at the crystal's own composition. Most ran on the learned potential NEP89, and the learned potential PET-MAD ranked the best. The first two searches, which were independent, ended on the same energy. r²SCAN relaxed 3 candidates, and this is the lowest that ended soundly, or the simplest within 0.003 J/m² plus 0.7% of it. The cut is the weaker in r²SCAN of the two weakest that the potential found in 880 trials, in the boundary's own repeat and a larger one. It tried flat and wavy cuts, and others from annealing which side each atom goes to, on a fitted count of broken bonds.", "lab_check": "Too few measurements could be compared to pass or fail our energies of oxides' boundaries. The mean error of r²SCAN was 0.83 J/m² for 2 loosely measured polycrystals, MgO and Al₂O₃ (45% of their size). Two or three ordered boundaries stood for each.", "our_tests": "These are of samples from all our crystals. Of 62 boundaries searched again, about three times as long and from other seeds, 4 fell by 3 to 5% in energy and no other by over 1%. In 30, grains 1.7 times as thick changed the energy by 1.3% on average (at most 6.5%), and the excess volume by 0.03 Å (10% of its mean). Relaxing 13 again, with no symmetry and the program's own tolerances and test for saddles, left 12 within 0.5%, while one grain of the other transformed. On six, VASP's r²SCAN was within 3% of our DFT code's in the work of separation, and in the energy within 4%, or 0.003 J/m² for a twin of 0.02.", "doubts": ["Its work of separation is an upper bound, as a larger repeat or a further search may find a weaker cut."], "geometry": {"relation": "The upper grain is the lower one turned by 180° about the boundary's normal.", "disorientation_deg": 61.9, "lower_grain's_directions": {"x": "[1-10]", "y": "[22-3]"}, "r²SCAN_lattice_constants_A": [4.204, 4.204, 4.204], "in_series": ["symmetric tilt about [1-10], at 93.4° (the tilt angle, which is 0° on (001))"]}, "boundary_energy_J_m2": {"r²SCAN": 2.31, "HSE06": 2.263, "PBEsol": 2.158}, "work_of_separation_J_m2": {"r²SCAN": 2.9, "HSE06": 2.64, "PBEsol": 2.73}, "agreement": "The methods agree on the sign of the boundary's energy, and span 7% of r²SCAN's value. The methods agree on the sign of the work of separation, and span 9% of r²SCAN's value.", "r²SCAN_plain_faces": {"about": "r²SCAN relaxed the perfect crystal's slab, 14 Å thick or more and in its smallest repeat, at the flat cut on this plane that the potential found weakest. Where the grains' planes differ, it's the mean of their two slabs. Those faces may be polar, and then lie far above the reconstructed ones that a real crystal would have. The work to those faces is the work of that cleaving less the boundary's energy.", "work_of_cleaving_the_perfect_crystal_J_m2": 7.03, "work_of_separation_to_those_faces_J_m2": 4.72}, "r²SCAN_form": {"about": "A bond joins unlike atoms within 2.63 Å, so any between like atoms go uncounted. An atom is disturbed if its nearest shells, of twelve or more atoms, lie, as a root mean square, over a tenth of the shortest bond from their places in either grain. A hole's radius is the distance from its middle to the nearest nucleus. Counts are for one boundary.", "excess_volume_A3_per_A2": 0.4, "repeat_in_coincidence_cells": 1, "repeat's_area_A2": 51.5, "the_boundary's_plane_is": "a glide plane", "disturbed_atoms_per_nm2": 54.3, "net_bonds_missing_per_nm2": 15.5, "bonds_cut_in_separation_per_nm2": 32.0, "shortest_distances_A": {"bicrystal": {"Mg–Mg": 2.57, "Mg–O": 1.96, "O–O": 2.59}, "bulk": {"Mg–Mg": 2.97, "Mg–O": 2.1, "O–O": 2.97}}, "roomiest_hole's_radius_A": {"bicrystal": 2.04, "bulk": 1.82}}, "r²SCAN_sites": {"about": "The 12 most disturbed of the boundary's unlike sites, and then the bulk's.", "columns": ["element", "height_over_the_boundary_A", "in_each_repeat", "bonds", "shortest_bond_A", "mean_bond_A", "voronoi_volume_A3", "bader_charge_e"], "rows": [["O", 0.63, 2, 5, 2.01, 2.03, 9.9, -1.73], ["Mg", 0.75, 2, 5, 1.99, 2.01, 9.7, 1.73], ["O", 0.8, 2, 5, 2.1, 2.14, 11.8, -1.73], ["O", 0.69, 2, 5, 2.03, 2.07, 10.0, -1.73], ["Mg", 0.68, 2, 5, 2.1, 2.17, 11.8, 1.74], ["Mg", 0.7, 2, 5, 2.05, 2.07, 9.9, 1.74], ["Mg", 1.7, 2, 5, 1.96, 2.02, 10.1, 1.72], ["O", 1.77, 2, 5, 1.97, 1.99, 9.7, -1.72], ["Mg", 1.85, 2, 6, 2.01, 2.1, 9.1, 1.74], ["Mg", 1.99, 2, 6, 2.03, 2.14, 9.7, 1.74], ["O", 1.88, 2, 6, 1.99, 2.09, 9.1, -1.74], ["O", 1.94, 2, 6, 2.05, 2.15, 9.9, -1.75], ["Mg", "bulk", null, 6, 2.1, 2.1, 9.3, 1.74], ["O", "bulk", null, 6, 2.1, 2.1, 9.3, -1.74]]}, "band_edges_eV": {"about": "The bicrystal's levels are of its sampled k-points alone, which can miss their extremes by tenths of an eV, and a level within about 0.05 eV of an edge can't be told from it. The grains' edges are the perfect crystal's, aligned by the potentials at the atoms in their middles, and where the grains differ, the edge nearer to midgap is taken, and their offset alone narrows the cell's gap. A level beyond its edge, or a gap wider than the crystal's, comes from that sampling or the thin grains, and means only that no level was found in the gap there.", "r²SCAN": {"gap": 4.2, "the_perfect_crystal's_gap": 5.69, "highest_filled_level_over_the_valence_edge": 0.52, "lowest_empty_level_over_the_conduction_edge": -0.97}, "HSE06": {"gap": 5.11, "the_perfect_crystal's_gap": 6.55, "highest_filled_level_over_the_valence_edge": 0.48, "lowest_empty_level_over_the_conduction_edge": -0.96}, "PBEsol": {"gap": 3.36, "the_perfect_crystal's_gap": 4.62, "highest_filled_level_over_the_valence_edge": 0.48, "lowest_empty_level_over_the_conduction_edge": -0.78}}, "r²SCAN_other_forms": [{"repeat_in_coincidence_cells": 1, "boundary_energy_J_m2": 2.36, "excess_volume_A3_per_A2": 0.43}, {"repeat_in_coincidence_cells": 1, "boundary_energy_J_m2": 2.455, "excess_volume_A3_per_A2": 0.5}], "r²SCAN_structure": {"about": "The relaxed bicrystal, in Cartesian Å. One boundary lies at z = 15.74, and the other at about 1.", "cell": [[2.973, 0.0, 0.0], [0.0, 17.333, 0.0], [-1.486, 7.675, 31.431]], "atoms": ["O 1.49 16.36 1.21", "Mg 1.49 2.66 1.24", "O 0.00 13.80 1.27", "Mg 0.00 5.26 1.28", "Mg 1.49 7.80 1.32", "O 1.49 11.20 1.37", "Mg 0.00 17.24 2.28", "O 0.00 8.67 2.33", "Mg 1.49 14.76 2.43", "O 1.49 6.16 2.45", "O 0.00 3.62 2.50", "Mg 0.00 12.23 2.56", "O 1.49 1.11 2.98", "Mg 1.49 9.79 3.05", "O 0.00 15.79 3.60", "Mg 0.00 7.18 3.64", "Mg 1.49 4.62 3.76", "O 1.49 13.25 3.79", "Mg 0.00 2.11 4.05", "O 0.00 10.78 4.14", "Mg 1.49 16.78 4.66", "O 1.49 8.15 4.69", "O 0.00 5.58 4.91", "Mg 0.00 14.23 4.93", "O 1.49 3.07 5.16", "Mg 1.49 11.74 5.22", "O 0.00 17.86 5.60", "Mg 0.00 9.20 5.64", "Mg 1.49 6.63 6.05", "O 1.49 15.28 6.06", "Mg 0.00 4.09 6.31", "O 0.00 12.76 6.36", "Mg 1.49 18.88 6.66", "O 1.49 10.23 6.70", "O 0.00 7.63 7.12", "Mg 0.00 16.29 7.13", "O 1.49 5.08 7.43", "Mg 1.49 13.75 7.46", "O 0.00 2.55 7.73", "Mg 0.00 11.22 7.77", "O 1.49 17.33 8.16", "Mg 1.49 8.67 8.16", "Mg 0.00 6.11 8.54", "O 0.00 14.78 8.58", "Mg 1.49 3.58 8.85", "O 1.49 12.25 8.89", "Mg 0.00 18.37 9.19", "O 0.00 9.70 9.19", "O 1.49 7.11 9.62", "Mg 1.49 15.78 9.66", "O 0.00 4.57 9.96", "Mg 0.00 13.24 10.00", "O 1.49 19.38 10.26", "Mg 1.49 10.71 10.27", "Mg 0.00 8.14 10.68", "O 0.00 16.81 10.71", "Mg 1.49 5.59 11.09", "O 1.49 14.26 11.15", "Mg 0.00 3.10 11.39", "O 0.00 11.75 11.41", "O 1.49 9.19 11.62", "Mg 1.49 17.89 11.65", "O 0.00 6.55 12.18", "Mg 0.00 15.22 12.26", "O 1.49 4.08 12.52", "Mg 1.49 12.72 12.56", "Mg 0.00 10.15 12.68", "O 0.00 18.87 12.71", "Mg 1.49 7.54 13.26", "O 1.49 16.22 13.34", "Mg 0.00 5.10 13.75", "O 0.00 13.72 13.81", "O 1.49 11.17 13.87", "Mg 1.49 19.91 13.89", "O 0.00 8.67 13.98", "Mg 0.00 17.42 14.04", "O 1.49 6.13 14.95", "Mg 1.49 9.53 14.99", "Mg 0.00 12.07 15.04", "O 0.00 20.87 15.04", "Mg 1.49 14.68 15.07", "O 1.49 18.31 15.10", "O 0.00 9.66 16.38", "Mg 0.00 6.02 16.42", "O 1.49 12.22 16.44", "Mg 1.49 20.75 16.45", "Mg 0.00 18.20 16.49", "O 0.00 14.81 16.55", "Mg 1.49 8.77 17.45", "O 1.49 17.35 17.52", "Mg 0.00 11.26 17.60", "O 0.00 19.84 17.62", "O 1.49 5.05 17.68", "Mg 1.49 13.78 17.73", "O 0.00 7.56 18.14", "Mg 0.00 16.22 18.24", "O 1.49 10.22 18.76", "Mg 1.49 18.83 18.81", "Mg 0.00 21.39 18.93", "O 0.00 12.76 18.96", "Mg 1.49 6.57 19.22", "O 1.49 15.24 19.33", "Mg 0.00 9.23 19.82", "O 0.00 17.87 19.88", "Mg 1.49 11.78 20.09", "O 1.49 20.43 20.09", "O 0.00 5.60 20.33", "Mg 0.00 14.27 20.40", "O 1.49 8.15 20.75", "Mg 1.49 16.82 20.83", "O 0.00 10.73 21.20", "Mg 0.00 19.38 21.23", "Mg 1.49 21.92 21.49", "O 1.49 13.26 21.52", "Mg 0.00 7.13 21.83", "O 0.00 15.80 21.90", "Mg 1.49 9.72 22.28", "O 1.49 18.38 22.33", "O 0.00 20.92 22.61", "Mg 0.00 12.26 22.61", "O 1.49 6.12 22.90", "Mg 1.49 14.79 22.95", "O 0.00 8.68 23.30", "Mg 0.00 17.35 23.36", "O 1.49 11.23 23.70", "Mg 1.49 19.90 23.73", "Mg 0.00 22.44 24.02", "O 0.00 13.77 24.04", "Mg 1.49 7.66 24.38", "O 1.49 16.33 24.44", "Mg 0.00 10.22 24.79", "O 0.00 18.89 24.84", "Mg 1.49 12.75 25.13", "O 1.49 21.42 25.13", "O 0.00 6.63 25.42", "Mg 0.00 15.29 25.47", "O 1.49 9.21 25.84", "Mg 1.49 17.88 25.91", "O 0.00 11.75 26.22", "Mg 0.00 20.42 26.26", "Mg 1.49 22.96 26.51", "O 1.49 14.27 26.54", "Mg 0.00 8.19 26.92", "O 0.00 16.86 26.99", "Mg 1.49 10.74 27.35", "O 1.49 19.41 27.41", "O 0.00 21.91 27.65", "Mg 0.00 13.23 27.66", "O 1.49 7.14 27.86", "Mg 1.49 15.78 27.92", "O 0.00 9.77 28.42", "Mg 0.00 18.44 28.52", "O 1.49 12.24 28.79", "Mg 1.49 20.95 28.81", "Mg 0.00 23.51 28.93", "O 0.00 14.79 28.98", "Mg 1.49 8.79 29.51", "O 1.49 17.45 29.61", "Mg 0.00 11.23 30.01", "O 0.00 19.95 30.07", "O 1.49 22.50 30.12", "Mg 1.49 13.75 30.15", "O 0.00 7.66 30.23", "Mg 0.00 16.24 30.30", "O 1.49 10.19 31.20", "Mg 1.49 24.14 31.25", "Mg 0.00 21.59 31.30", "O 0.00 12.79 31.31", "Mg 1.49 18.99 31.32", "O 1.49 15.35 31.37"]}, "run_times": ["search for the boundary's low forms, on the learned potential NEP89 (in LAMMPS) and the learned potential PET-MAD, 2 runs: 619 to 621 s each on 16 vCPUs (AMD EPYC).", "r²SCAN relaxation of the bulk, in our DFT code (2 atoms): 5 s on 16 vCPUs (AMD EPYC).", "r²SCAN relaxation of one form of the boundary, with single points of it and of the perfect crystal, in our DFT code, 3 runs (160 to 170 atoms): 296 to 379 s each on 16 vCPUs (Intel Xeon).", "r²SCAN single points of the bicrystal and the perfect crystal, in our DFT code (170 atoms): 143 s on 32 vCPUs (Intel Xeon).", "search for the weakest cut, on the learned potential PET-MAD, 2 runs (170 to 340 atoms): 168 to 384 s each on 16 vCPUs (AMD EPYC, Intel Xeon).", "r²SCAN relaxation and single point of the cleaved cell, in our DFT code (170 atoms): 10,134 s on 32 vCPUs (Intel Xeon).", "r²SCAN relaxation and single point of the cleaved cell, in our DFT code, 5 runs (78 to 340 atoms): 15 to 33 s each on one H100.", "search for the weakest cut, by annealing on broken bonds and then on the learned potential PET-MAD, 2 runs (170 to 340 atoms): 699 to 834 s each on 16 vCPUs (AMD EPYC).", "HSE06 relaxation of the bulk, in our DFT code (2 atoms): 25 s on 16 vCPUs (AMD EPYC).", "HSE06 single points of the bicrystal and the perfect crystal, in our DFT code (170 atoms): 78 s on one H100.", "HSE06 single point of the cleaved cell, in our DFT code (340 atoms): 127 s on one H100.", "HSE06 single point of the bicrystal, on the k-points of its wider cleaved cell, in our DFT code (170 atoms): 49 s on one H100.", "PBEsol relaxation of the bulk, in our DFT code (2 atoms): 5 s on 16 vCPUs (AMD EPYC).", "PBEsol single points of the bicrystal and the perfect crystal, in our DFT code (170 atoms): 14 s on one H100.", "PBEsol single point of the cleaved cell, in our DFT code (340 atoms): 16 s on one H100.", "r²SCAN single points of the bicrystal and the perfect crystal, in our DFT code, 2 runs (160 to 166 atoms): 16 s each on one H100.", "search for the perfect crystal's weakest flat cut, on the learned potential PET-MAD (78 atoms): 120 s on 8 vCPUs (AMD EPYC)."]}